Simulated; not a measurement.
{"formula": "Sc3TiO6", "space_group": "P-1", "property": "dielectric response", "method": {"name": "PBEsol+U (U = 4 eV on Ti) perturbation theory, at 0 K, in its magnetic order", "program": "dft", "known_error": "In our tests of PBEsol on magnetic insulators, nearly all with a U, the electronic permittivity was typically 17% above the measured one (17 crystals, whose mean errors ran from 5 to 40%), and the static one typically 15% off, mostly too high, and at worst by about 43% (19, many measured at room temperature)."}, "notes": ["The indices and the reflectance, at normal incidence, hold well below the gap and above the vibrations, and the polarisability is by Clausius and Mossotti's relation. A single permittivity is a mean over directions, and the single index and the reflectance follow from the mean electronic permittivity. The principal indices are listed lowest first, and the birefringence is their spread.", "Tensors have x along a and y in the plane of a and b, and a Born tensor is that of the atom at its site's listed position, with a row for each direction of the field. An element's sites are numbered in the structure's order.", "The listed frequencies are harmonic, at Γ and transverse, with each degenerate set given once. Stability away from Γ wasn't calculated.", "The remaining notes are on the crystal's structure and ground state.", "The crystal's structure is within 0.1 Å of space group R-3.", "r²SCAN+U can choose the wrong magnetic order, or give one to a crystal that really has none.", "A U can give moments to a compound with one d electron that really has none, as it does the metal SrVO₃, and VO₂, whose ions really pair.", "With a U, an order of the d orbitals can distort a crystal far more than it really does."], "caution": "The crystal's structure or ground state is in some doubt; see the notes after the results.", "structure": {"cell": {"a": 6.137, "b": 6.177, "c": 6.183, "alpha": 92.14, "beta": 92.21, "gamma": 91.6}, "sites": [["Sc", "2i", 0.0604, 0.5714, 0.7547], ["Sc", "2i", 0.2471, 0.9408, 0.4324], ["Sc", "2i", 0.4313, 0.2492, 0.9384], ["Ti", "1a", 0, 0, 0], ["Ti", "1h", 0.5, 0.5, 0.5], ["O", "2i", 0.0347, 0.9005, 0.684], ["O", "2i", 0.0985, 0.3133, 0.9634], ["O", "2i", 0.1914, 0.5869, 0.4256], ["O", "2i", 0.3105, 0.9667, 0.0961], ["O", "2i", 0.4081, 0.5748, 0.8143], ["O", "2i", 0.4253, 0.1859, 0.5923]], "relaxed_in": "r²SCAN+U (U = 1.4 eV on Ti)", "starting_structure": "a calculated one from the Alexandria database"}, "values": {"static_permittivity": 15.3, "electronic_permittivity": 4.75, "ionic_permittivity": 10.5, "refractive_index": 2.18, "principal_refractive_indices": [2.171, 2.176, 2.188], "birefringence": 0.017, "reflectance_below_the_gap": 0.137, "electronic_polarisability_Å3_per_formula_unit": 15.4, "static_permittivity_tensor": [[15.9, -0.7, -0.6], [-0.7, 14.9, -0.8], [-0.6, -0.8, 15.0]], "electronic_permittivity_tensor": [[4.77, -0.02, 0], [-0.02, 4.75, 0], [0, 0, 4.71]], "born_charges_e": [{"site": "Sc1", "mean": 3.81, "tensor": [[3.65, -0.02, -0.03], [0.09, 3.86, -0.25], [0.21, -0.22, 3.92]]}, {"site": "Sc2", "mean": 3.73, "tensor": [[3.97, 0.16, -0.22], [0.01, 3.55, -0.01], [-0.25, 0.14, 3.68]]}, {"site": "Sc3", "mean": 3.73, "tensor": [[3.69, -0.27, 0.14], [-0.25, 3.86, 0.21], [0.02, 0.01, 3.62]]}, {"site": "Ti1", "mean": 3.42, "tensor": [[3.84, 0.36, 0.51], [0.46, 3.22, 0.2], [0.6, 0.25, 3.21]]}, {"site": "Ti2", "mean": 3.56, "tensor": [[3.94, -0.67, -0.23], [-0.45, 3.38, -0.57], [-0.46, -0.4, 3.36]]}, {"site": "O1", "mean": -2.46, "tensor": [[-2.29, 0.32, 0.39], [0.32, -2.28, 0.13], [0.39, 0.22, -2.81]]}, {"site": "O2", "mean": -2.46, "tensor": [[-2.41, 0.19, 0.36], [0.1, -2.89, 0.47], [0.27, 0.36, -2.08]]}, {"site": "O3", "mean": -2.49, "tensor": [[-2.96, -0.24, -0.32], [-0.3, -2.25, -0.08], [-0.4, -0.19, -2.26]]}, {"site": "O4", "mean": -2.47, "tensor": [[-2.96, 0.38, 0.1], [0.39, -2.18, 0.4], [0.05, 0.41, -2.29]]}, {"site": "O5", "mean": -2.44, "tensor": [[-2.31, -0.02, -0.39], [-0.12, -2.17, -0.33], [-0.33, -0.28, -2.85]]}, {"site": "O6", "mean": -2.43, "tensor": [[-2.27, -0.35, -0.17], [-0.25, -2.8, -0.36], [-0.03, -0.37, -2.23]]}], "infrared_active_frequencies_cm-1": [140, 144, 162, 206, 209, 230, 261, 285, 295, 308, 320, 331, 341, 344, 352, 380, 383, 390, 397, 412, 417, 433, 445, 446, 512, 515, 521, 593, 618, 622], "permittivity_that_each_adds": [0.03, 0.01, 0.03, 0.09, 0.0, 0.08, 0.08, 1.09, 1.01, 0.11, 0.18, 0.15, 0.09, 0.32, 0.83, 0.63, 1.55, 0.73, 0.09, 0.61, 0.8, 0.29, 0.4, 0.82, 0.06, 0.13, 0.14, 0.09, 0.04, 0.03], "other_optical_frequencies_cm-1": [174, 203, 230, 233, 242, 246, 257, 279, 300, 308, 325, 342, 361, 372, 378, 382, 388, 416, 441, 464, 475, 491, 530, 602, 618, 640, 683], "highest_polar_longitudinal_frequency_cm-1": 721}, "ground_state": {"method": "r²SCAN+U", "program": "dft", "energy_above_hull_meV_per_atom": 4, "magnetic_order": "ferromagnetic", "kind_of_order_is_decided_in_this_method": false}, "notes_on_the_results": {"notes": ["Perturbation theory here doesn't take r²SCAN+U with spin, so the crystal was relaxed again in PBEsol+U, with a U of 4 eV on Ti. These results are for that crystal, and the structure that is given is the one from which it began. The new cell is 0.9% smaller, and its gap on the k-mesh is 2.02 eV.", "Of the 10.5 that the ions add to the mean permittivity, 1.55 comes from the vibration at 383 cm⁻¹ (kinetic energy 68% O and 24% Sc), 1.09 from that at 285 cm⁻¹ (65% O and 31% Sc) and 1.01 from that at 295 cm⁻¹ (66% O and 27% Sc). The polar vibrations' mean frequency, weighted by what each adds and taken over inverse squares, is 357 cm⁻¹.", "The lowest optical vibration's kinetic energy is 50% Sc, 33% O and 17% Ti, and the highest one's 98% O.", "The structure's symmetry forbids piezoelectricity.", "The remaining notes are on the crystal's structure and ground state.", "The crystal's relaxation began in space group R-3 with 20 atoms in the primitive cell, and didn't keep that symmetry.", "The magnetic order is undecided, since the lowest states are too close to rank with confidence.", "The gap depends on the order: in r²SCAN+U and on the same k-points, another state, with opposed spins and no net moment, has a gap that is 0.16 eV wider."]}, "run_times": {"this_property": ["PBEsol+U single point, 4 runs (20 atoms, spin-polarised): from 7 s (3×3×3 k-mesh, light settings) to 3.5 min (48 k-points) on 4 vCPUs (AMD EPYC), summing to 4.3 min.", "PBEsol+U search for the lowest filling of the orbitals, 2 runs (20 atoms, spin-polarised, light settings): 11 s (16 k-points) and 47 s (12 k-points) on 4 vCPUs (AMD EPYC).", "PBEsol+U relaxation, 2 runs (20 atoms, spin-polarised): 1.8 min (168 k-points, 2 steps) and 2.5 min (48 k-points, 15 steps) on 16 vCPUs.", "PBEsol+U single point with band energies, 3 runs (20 atoms, 168 k-points, spin-polarised): from 23 s (bands at 44 k-points) to 38 s (bands at 174 k-points) on 16 vCPUs (AMD EPYC), summing to 84 s.", "PBEsol+U DFPT Γ-point phonons, permittivity and Born charges with their ground state (20 atoms, 72 k-points, 192-point k-mesh for the field's response in a reduced basis, spin-polarised): 39 min on 16 vCPUs (AMD EPYC).", "Together these used 12 vCPU-hours."]}}